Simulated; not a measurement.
{"formula": "Y4Ni10Ga21", "space_group": "C2/m", "property": "relaxed structure and formation energy", "method": {"name": "r²SCAN", "program": "dft", "known_error": "On alloys and other crystals with few anions or none in our tests, it missed measured formation enthalpies by 0.05 eV per atom and volumes by 1.5% on average. Its competing phases and elements may have used any of our builds. Put on one zero, their energies agreed within 0.13 meV per atom in nine of ten, but about one magnetic run in fifty ended in another state."}, "notes": ["A learned potential took the relaxation's first steps, and DFT finished it. No distortion of lower symmetry was looked for, except any that an order of spins or orbitals brings, so the crystal may be unstable against one.", "The hull is built from a list of measured and predicted phases of these elements, in the same method. Most of those were relaxed by a learned potential and then loosely by DFT, which in a few left the potential's cell as it was.", "In our tests the cohesive energies of 22 transition metals missed by 0.4 eV per atom on average, and a compound carries its elements' errors in proportion.", "The states at the Fermi level are averaged over about 0.1 eV.", "A label such as Y1 counts that element's sites, in the structure's order.", "The formation energy is relative to hcp Y (ferromagnetic in r²SCAN, unlike the real metal; the moments lower that metal by about 40 meV per Y atom), ferromagnetic fcc Ni and α-Ga.", "Our list of phases has no other structure of this formula, so none was compared."], "structure": {"cell": {"a": 20.776, "b": 4.054, "c": 15.304, "beta": 124.88}, "sites": [["Y", "4i", 0.271, 0, 0.6774], ["Y", "4i", 0.3806, 0, 0.1673], ["Ni", "4i", 0.0012, 0, 0.6845], ["Ni", "4i", 0.1529, 0, 0.3896], ["Ni", "4i", 0.2511, 0, 0.8855], ["Ni", "4i", 0.3687, 0, 0.3966], ["Ni", "4i", 0.4761, 0, 0.8941], ["Ga", "2a", 0, 0, 0], ["Ga", "4i", 0.0397, 0, 0.8686], ["Ga", "4i", 0.1017, 0, 0.4984], ["Ga", "4i", 0.1128, 0, 0.2041], ["Ga", "4i", 0.1258, 0, 0.6937], ["Ga", "4i", 0.2033, 0, 0.0035], ["Ga", "4i", 0.2531, 0, 0.2061], ["Ga", "4i", 0.2995, 0, 0.4973], ["Ga", "4i", 0.3832, 0, 0.9471], ["Ga", "4i", 0.4347, 0, 0.7042], ["Ga", "4i", 0.4949, 0, 0.4102]], "relaxed_in": "r²SCAN", "before_relaxation": {"source": "a calculated one from the Materials Project", "space_group": "C2/m", "cell": {"a": 20.872, "b": 4.079, "c": 15.507, "beta": 123.76}, "sites": [["Y", "4i", 0.2699, 0, 0.6753], ["Y", "4i", 0.3799, 0, 0.1661], ["Ni", "4i", 0.0014, 0, 0.6845], ["Ni", "4i", 0.1527, 0, 0.3865], ["Ni", "4i", 0.2509, 0, 0.8857], ["Ni", "4i", 0.3667, 0, 0.3948], ["Ni", "4i", 0.4756, 0, 0.8933], ["Ga", "2a", 0, 0, 0], ["Ga", "4i", 0.0391, 0, 0.8675], ["Ga", "4i", 0.1018, 0, 0.497], ["Ga", "4i", 0.1139, 0, 0.2026], ["Ga", "4i", 0.1272, 0, 0.6956], ["Ga", "4i", 0.2026, 0, 0.0032], ["Ga", "4i", 0.2528, 0, 0.2058], ["Ga", "4i", 0.2985, 0, 0.4966], ["Ga", "4i", 0.3836, 0, 0.9482], ["Ga", "4i", 0.4353, 0, 0.7041], ["Ga", "4i", 0.4939, 0, 0.4097]]}}, "values": {"formation_energy_eV_per_atom": -0.53, "energy_above_hull_meV_per_atom": 18, "cohesive_energy_eV_per_atom": 4.03, "band_gap_eV": 0.0, "states_at_fermi_level_per_eV_per_atom": 0.28, "unenhanced_sommerfeld_coefficient_mJ_per_K2_per_mol_of_atoms": 0.67, "density_g_per_cm3": 7.56, "volume_Å3_per_atom": 15.11, "magnetic_order": "none", "dimensions_of_bonding": 3, "is_polar": false, "nearest_neighbours_Å": {"Ni–Ga": 2.34, "Y–Ga": 2.86}, "neighbours": {"Y1 and Y2": "11 Ga at 2.86 to 3.40 Å and 4 Ni at 2.99 to 3.17 Å", "Ni1 and Ni2": "7 Ga at 2.36 to 2.57 Å, 1 Ni at 2.72 Å and 2 Y at 2.99 to 3.09 Å", "Ni3": "7 Ga at 2.34 to 2.58 Å and 2 Y at 3.12 Å", "Ni4": "8 Ga at 2.44 to 2.68 Å and 2 Y at 3.17 Å", "Ni5": "9 Ga at 2.46 to 2.57 Å and 1 Ni at 2.79 Å", "Ga1": "4 Ni at 2.46 Å and 8 Ga (2 at 2.57, 2 at 2.62 and 4 at 2.90 Å)", "Ga2 and Ga4": "3 Ni at 2.45 to 2.57 Å, 7 Ga at 2.57 to 3.11 Å and 2 Y at 2.86 to 2.87 Å", "Ga3": "4 Ni (1 at 2.36 and 3 at 2.44 Å), 5 Ga (3 at 2.73 and 2 at 2.86 Å) and 1 Y at 2.98 Å", "Ga5 and Ga8": "4 Ni at 2.47 to 2.64 Å, 5 Ga at 2.73 to 2.92 Å and 3 Y at 2.99 to 3.16 Å", "Ga6 and Ga7": "3 Ni at 2.44 to 2.51 Å, 6 Ga at 2.65 to 3.17 Å and 3 Y at 2.92 to 3.05 Å", "Ga9": "3 Ni (1 at 2.34, 1 at 2.48 and 1 at 2.52 Å), 10 Ga at 2.90 to 3.17 Å and 2 Y at 3.39 and 3.40 Å", "Ga10": "5 Ni (1 at 2.52, 2 at 2.55 and 2 at 2.57 Å), 6 Ga at 2.78 to 2.99 Å and 2 Y at 3.16 and 3.19 Å", "Ga11": "4 Ni (1 at 2.51, 2 at 2.52 and 1 at 2.68 Å), 6 Ga at 2.63 to 2.89 Å and 1 Y at 3.06 Å"}, "lowest_mixture_of_other_formulas": [{"formula": "Ni2Ga3", "space_group": "P-3m1", "share_of_atoms": 0.619, "formation_energy_eV_per_atom": -0.426, "structure_is_from": "the Materials Project"}, {"formula": "YGa2", "space_group": "P6/mmm", "share_of_atoms": 0.229, "formation_energy_eV_per_atom": -0.773, "structure_is_from": "the Materials Project"}, {"formula": "YNiGa2", "space_group": "Cmmm", "share_of_atoms": 0.152, "formation_energy_eV_per_atom": -0.708, "structure_is_by_analogy": true}], "energy_above_that_mixture_meV_per_atom": 18}, "notes_on_the_results": {"notes": ["The YNiGa₂ in the mixture lies 14 meV per atom below a measured form, which is in space group Cmcm (COD 1523101).", "The relaxed crystal is itself among the listed phases, one from the Materials Project, and the Materials Project or the COD lists a sample in its space group.", "No lower state came from starting with parallel spins."]}, "run_times": {"relaxation_and_ground_state": ["The learned potential PET-OMat, first guess at the structure, which DFT may not use (35 atoms): 12 s on 4 vCPUs (AMD EPYC).", "r²SCAN single point, 5 runs (35 atoms): from 15 s (81 k-points, light settings) to 40 s (192 k-points) on 16 vCPUs (AMD EPYC), summing to 2.2 min.", "r²SCAN relaxation (35 atoms, 81 k-points, 5 steps): 47 s on 16 vCPUs (AMD EPYC).", "r²SCAN single point with band energies (35 atoms, 96 k-points, bands at 131 k-points): 67 s on 16 vCPUs (AMD EPYC).", "Together these used 67 vCPU-minutes."]}}